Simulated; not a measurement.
{"formula": "Pd3Pt2", "space_group": "I4/mmm", "property": "electric field gradients and quadrupole couplings", "method": {"name": "r²SCAN", "program": "our DFT code", "known_error": "These runs use our DFT code's usual PAW data, as the ground state did."}, "notes": ["The gradients are for atoms at rest. Vzz is the tensor's principal value of largest size. A coupling is the size of eQVzz/h, for the isotope's tabulated quadrupole moment Q (Stone, IAEA, INDC(NDS)-0833, 2021). A site's number counts its element's sites in the structure's order.", "Spin–orbit coupling is left out, which can move the gradients at and beside Pt. In our tests it moved some heavy elements' by next to nothing, and Bi's in Bi₂Se₃ by over half.", "We haven't compared a gradient at Pt with measurement, so the known error doesn't cover it.", "The gradients are those of the magnetic state, whose order, uneven filling of the orbitals or slight distortion can give a site a gradient or an asymmetry that the structure's symmetry forbids. Where it makes a site's atoms differ, the largest is given. An NQR line leaves out the hyperfine field of that order, which would split it.", "The remaining notes are on the crystal's structure and ground state.", "The magnetic orders were compared without spin–orbit coupling, which is strong on Pt, and can change which is lowest."], "caution": "Some of these results are doubtful; see the notes after them.", "values": {"sites": {"Pd1": {"Vzz_1e21_V_per_m2": 1.58, "asymmetry": 0.0, "isotope": "105Pd", "quadrupole_coupling_size_MHz": 25.1, "highest_NQR_line_MHz": 7.54}, "Pd2": {"Vzz_1e21_V_per_m2": 0.21, "asymmetry": 0.0, "isotope": "105Pd", "quadrupole_coupling_size_MHz": 3.39, "highest_NQR_line_MHz": 1.02}, "Pt": {"Vzz_1e21_V_per_m2": -0.67, "asymmetry": 0.0, "Vzz_axis": "along c"}}}, "structure": {"cell": {"a": 2.766, "c": 19.708}, "sites": [["Pd", "2a", 0, 0, 0], ["Pd", "4e", 0, 0, 0.2001], ["Pt", "4e", 0, 0, 0.4]], "relaxed_in": "r²SCAN", "starting_structure": "a calculated one from the Alexandria database"}, "ground_state": {"method": "r²SCAN", "program": "our DFT code", "energy_above_hull_meV_per_atom": 12, "magnetic_order": "ferromagnetic"}, "notes_on_the_results": {"notes": ["At Pt, a coarser mesh of k-points changes the gradient by 7%.", "By Löwdin's projections in our DFT code, Pt's d orbitals hold 8.96 electrons, and dxy + dx²−y² − (dxz + dyz)/2 − dz² is −0.06, with z along the axis of Vzz. These counts move charge from anions to cations, so they compare only between sites with like neighbours, and to about 0.03 electron. A positive imbalance makes Vzz more positive, but uneven p orbitals, which aren't counted, often outweigh it.", "The gradient at Pd1, Pd2 and Pt is what is left of large parts that cancel. In our repeats of gradients over 0.3 × 10²¹ V/m² that passed our other checks, our DFT code's and VASP's sizes differed by over a quarter at 3 of 36 sites of Pd.", "At Pd1 and Pd2, a coarser mesh of k-points may change the gradient by up to a quarter, or by 0.04 × 10²¹ V/m² where it is small.", "The remaining notes are on the crystal's structure and ground state.", "DFT often gives a metal weak moments that the real one lacks, so this one's may not be real.", "Spin–orbit coupling takes the ground state's largest spin moment from 0.44 to 0.26 μB."]}, "run_times": {"this_property": ["Our DFT code, r²SCAN single point with electric field gradients (5 atoms, 5,400 k-points, spin-polarised): 4.2 min on 4 vCPUs (Intel Xeon).", "Our DFT code, r²SCAN single point with electric field gradients on a coarser k-mesh as a check (5 atoms, 2,592 k-points, spin-polarised): 2.6 min on 4 vCPUs (Intel Xeon).", "Our DFT code, r²SCAN single point (5 atoms, 1,323 k-points, spin-polarised): 56 s on 4 vCPUs (AMD EPYC).", "Together these used 31 vCPU-minutes."]}}